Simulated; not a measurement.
{"formula": "Ca5MnBr12", "space_group": "C2/m", "property": "magnetocrystalline anisotropy and orbital moments", "method": {"name": "r²SCAN with spin–orbit coupling, in the projected form, by second variation", "program": "dft", "known_error": "On insulators with first-row d³ or high-spin d⁵ ions in our tests, it missed the measured anisotropy by up to 0.35 meV per magnetic atom. On eight of those in the DFT code, second variation missed by up to 0.13 meV, which was half of that crystal's measured value, and gave the wrong sign for one with a tiny anisotropy. r²SCAN has no unique form for spins that can tilt. On 60 random magnets with small cells, in the DFT code but with older PAW data and coarser k-meshes, the spin–orbit part in its multicollinear form, which we trust less, differed from the projected form's by a median of 21%, and had the other sign for 6. In the projected form, second variation came within 10% of self-consistent runs for 56 of the 58 of those that had both."}, "notes": ["These values belong to the calculated collinear order, which may well not be the real one, and another order would have others.", "The anisotropy is for 0 K, and includes the dipolar energy. We haven't tested the orbital moments against measurements.", "The remaining notes are on the crystal's structure and ground state.", "In our tests on five chlorides and bromides, the gap in r²SCAN with a U was up to 1.5 eV too narrow.", "r²SCAN+U+rVV10 can choose the wrong magnetic order, or give one to a crystal that really has none."], "caution": "Some of these results are doubtful; see the notes after them.", "values": {"anisotropy_constant_MJ_per_m3": 0.0031, "anisotropy_energy_meV_per_magnetic_atom": 0.011, "easy_axis": "[−0.35 0 1]", "direction_is_clear_of_the_known_error": false, "spin_magnetisation_T": 0.1, "orbital_moments_μB": {"spins along [−0.35 0 1]": {"Mn": 0.013}, "spins along [1 0 0.01]": {"Mn": 0.012}}}, "structure": {"cell": {"a": 7.205, "b": 12.479, "c": 12.752, "beta": 79.15}, "sites": [["Ca", "2a", 0, 0, 0], ["Ca", "4g", 0, 0.3334, 0], ["Ca", "4h", 0, 0.1667, 0.5], ["Mn", "2d", 0, 0.5, 0.5], ["Br", "4i", 0.1448, 0, 0.6213], ["Br", "4i", 0.2904, 0, 0.1269], ["Br", "8j", 0.117, 0.3426, 0.6213], ["Br", "8j", 0.2086, 0.167, 0.873]], "relaxed_in": "r²SCAN+U+rVV10 (U = 1.7 eV on Mn)", "starting_structure": "a calculated one from the Alexandria database"}, "ground_state": {"method": "r²SCAN+U+rVV10", "program": "dft", "energy_above_hull_meV_per_atom": 8, "magnetic_order": "ferromagnetic", "kind_of_order_is_decided_in_this_method": false}, "notes_on_the_results": {"notes": ["Spin–orbit coupling is added to the collinear state by second variation. In r²SCAN the spin moments within atomic spheres are Mn 4.55 μB. This calculation leaves out the U, so its moments and gap differ from the ground state's. Without spin–orbit coupling, and on a rough k-mesh, the gap is about 3.6 eV.", "The easiest direction comes out as [−0.35 0 1]. Spins along [1 0 0.01] cost 0.0111 meV per magnetic atom more, and along b, the hardest, 0.0112. The barrier between the first two is K = 0.0031 MJ/m³. K is less than semilocal functionals usually miss by in an insulator, so which direction is easier isn't settled.", "In meV per magnetic atom, the energy along [1 0 0.01] less that along [−0.35 0 1] is made of +0.0258 from spin–orbit coupling in second variation and −0.0147 from the dipolar fields between the atoms (without a sample's shape). Half the change in each element's spin–orbit energy is Ca +0.0000, Mn +0.0117, Br +0.0131. That splits what two elements cause together equally between them, and would add up to the first part if second order were exact.", "Orbital moments are means over a site's atoms, projected on orthogonalised (Löwdin) atomic orbitals, in second variation, and positive where parallel to the atom's spin.", "The anisotropy field 2|K|/M would be 0.076 T and the hardness 0.61, but no field, magnetic hardness or energy product is given as a value, since K's sign isn't settled.", "The dipolar part is summed over the spin density of the run without spin–orbit coupling. It leaves out each atom's field on itself, taking an atom to be all the points that lie nearest to it. With touching spheres as the atoms, it would be −0.0140 meV per magnetic atom, in place of −0.0147.", "In its projected form, r²SCAN sees the spin density only along the direction that is being tested, so a tilt of the spins away from that direction has no exchange field.", "The finest k-mesh has 192 points, with a smearing of 0.05 eV. The directions are compared by their free energies at that smearing. The PAW data and the cutoff, of 528 eV, are the defaults of the DFT code.", "The remaining notes are on the crystal's structure and ground state.", "The magnetic order is undecided, since the lowest states are too close to rank with confidence. The spins lie 7.2 Å or more apart and hardly couple, so they would be paramagnetic at all but the lowest temperatures.", "The gap depends on the order: in r²SCAN+U+rVV10 and on the same k-points, another state, with opposed spins and no net moment, has a gap that is 0.10 eV wider."]}, "run_times": {"this_property": ["r²SCAN single point (18 atoms, 24 k-points, spin-polarised): 40 s on 4 vCPUs (Intel Xeon).", "NumPy and SciPy, dipolar sum over the spin density: 36 s on 4 vCPUs (Intel Xeon).", "r²SCAN single point with force-theorem magnetic anisotropy, continued from the converged state, 2 runs (18 atoms, 24 k-points, spin-polarised): 2.0 min and 5.2 min (192-point k-mesh for the non-self-consistent bands) on 4 vCPUs (Intel Xeon).", "Together these used 34 vCPU-minutes."]}}